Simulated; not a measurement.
{"property": "binding of a point defect to a dislocation", "host": "CdTe", "host_structure": "zinc-blende", "dislocation": "Frank partial of interstitial type", "burgers_vector": "1/3⟨111⟩, 3.79 Å long", "line": "⟨110⟩", "fault_plane": "{111}", "core": "Te core", "form": "a bonding that the learned potential proposed", "defect": "Ag in place of Cd", "series": ["Substitutes for Cd, and its vacancy, at the Frank partial of interstitial type (Te core) in CdTe, by defect", "Ag in place of Cd at the dislocations of CdTe, by dislocation"], "definition": "The defect's energy in the perfect crystal less that at its best place found at the core, each over the same cell without it, so that a positive value means attraction. The defect is defined by the atoms added and removed, and may take any shape. The main value has the Fermi level at the middle of each method's own gap, and on each side the charge that HSE06 makes stable there, among those found. The cores' own bands keep their filling.", "cell": "A periodic cell of 624 atoms, 18.5 Å long along the line, has two straight dislocations of opposite sign, joined by a ribbon of extrinsic stacking fault. Each lies 24 Å from the nearest other, and the cell was strained to cancel its mean stress, except along the line. The two cores are chemically unlike, and can carry opposite charges, which shifts each one's electrostatic potential. One dislocation takes the defect.", "method": "Plane-wave PAW DFT in our DFT code, at 0 K, with no vibrations or spin–orbit coupling. Every run has a cutoff of 330 eV (the middle of its fade, and below the program's default for many elements), with our DFT code's larger frozen core for Cd and Te, and Gaussian smearing of 0.01 eV. r²SCAN relaxed the structures, at its own lattice. The values in HSE06 and a dielectric-dependent r²SCAN hybrid (13.3% exact exchange, which is 1/ε∞ in r²SCAN) are single points on those. Each supercell's energy follows our DFT code's search for lower electronic states, magnetic ones included. The reference is a perfect supercell of 576 atoms with the same length along the line. Forces are under 0.02 eV/Å, at the k-point (¼, ¼, ¼). Charged cells have Kumagai and Oba's correction, with r²SCAN's static permittivity (a mean of 10.7), and the two cells are aligned by the potential at the atoms farthest from the cores. A charge counts only where our own test finds its carriers bound to the defect, and not spread through the cell or along a core. A carrier that only a hybrid's own relaxation would trap is missed.", "search": "At the core the learned potential PET-MAD made 64 relaxations, from unlike sites and from random leaps. At each charge of the main search another learned potential relaxed 44 starts. DFT relaxed 15 structures: the lowest of those and some sites picked for their strain or bonding, and at other charges its own lowest and some with a bond opened. The perfect crystal was searched likewise, with 5 in DFT.", "known_errors": "This kind of calculation missed its small check against measurements. In Si, r²SCAN binds neutral O 44% and neutral B 90% more strongly than measured, and neutral Au 53% more weakly, though measurements average over sites. A weaker check of sites, mostly against images of nitride alloys, passed with 9 of 10: in eight cases in GaN, AlN and diamond (four from one experiment) r²SCAN puts the solute on the observed side of the core, as its size alone would, and in GaN it picks the dislocation that gathers more Al, but not the one that gathers more Mg. Binding energies in other hosts, and the charge levels, are unchecked. In 15 repeats, a cell with 1.8 times the atoms changed r²SCAN's binding by 0.025 eV (3%) on average, and by up to 0.08 eV (20%) for a charged dopant in GaAs. In 5, a longer line changed it by 0.016 eV (1%) on average. In 29 random cases, two searches from different seeds, one twice as wide and neither with exchanges of atoms, gave main values within 0.05 eV in 25. For a vacancy and an interstitial in SiC they differed by 0.6 and 0.7 eV (19 and 66%). In 6 cases the energy at some charge differed by over 0.1 eV, so the other charges and the levels are less sure. On 67 bindings in 14 semiconductors, r²SCAN in VASP differed by 0.024 eV (2%) on average, and at most by 0.18 eV (43%), for Cu in InP. That leaves out five in which VASP ended in another spin state, and those in which it gave no value. In 58 tests of r²SCAN, PBEsol and RPBE on small cells, these settings gave forces within 0.5% of those at 600 eV with the default cores.", "doubts": ["A charged defect's binding here includes the electrostatic potential of a charged line, which depends on the distance to the other core, and in a real crystal on its screening."], "charge": {"at_the_core": -1, "in_the_perfect_crystal": -1}, "binding_energy_eV": {"r²SCAN": 0.28, "HSE06": 0.3, "dielectric-dependent r²SCAN hybrid": 0.3}, "agreement": "All find attraction. They span 0.02 eV, or 7% of their mean size.", "by_charge": {"+1": {"r²SCAN at the core": "leaves holes in a band", "r²SCAN in the perfect crystal": "leaves holes in a band"}, "0": {"r²SCAN at the core": "leaves holes in a band", "r²SCAN in the perfect crystal": "4 Te at 2.78–2.79 Å, 1.0 μB"}, "−1": {"r²SCAN at the core": "4 Te at 2.81–2.93 Å, 0.0 μB", "r²SCAN in the perfect crystal": "4 Te at 2.79 Å, 0.0 μB", "binding_eV": {"r²SCAN": 0.28, "HSE06": 0.3}}}, "charge_levels": {"about": "Transitions between the charges that count, in eV above the perfect crystal's valence edge, so with no shallow, hydrogen-like ones. HSE06 has only the charges that r²SCAN makes stable, or nearly so, in or near its gap, at the core or in the crystal. The core's are given only within the window in which the clean core stays neutral, as judged by the clean array's bands and by opening or forming a bond to trap two carriers, with like trials of one.", "r²SCAN": {"crystal's_gap": 1.17, "in_the_perfect_crystal": {"0/−1": 0.12}, "window": [0.27, 1.13], "at_the_core": "none found", "binding_eV_with_the_Fermi_level_at_the_window's_ends": [0.28, 0.28]}, "HSE06": {"crystal's_gap": 1.52, "in_the_perfect_crystal": {"0/−1": 0.14}, "window": [0.33, 1.44], "at_the_core": "none found", "binding_eV_with_the_Fermi_level_at_the_window's_ends": [0.3, 0.3]}}, "by_place": {"about": "r²SCAN's binding at each unlike place that it relaxed, with the charge −1 there and in the perfect crystal.", "columns": ["x from the core's middle (Å)", "y", "the clean site's volume (% over the crystal's)", "nearest atoms", "binding (eV)"], "rows": [[3.4, 3.8, 8.6, "4 Te at 2.81–2.93 Å", 0.28], [4.5, -0.2, 8.6, "4 Te at 2.83–2.97 Å", 0.19], [-3.0, 1.7, 2.6, "4 Te at 2.75–2.94 Å", 0.14], [1.6, -1.7, 14.5, "2 Te at 2.64–2.66 Å", 0.13], [12.7, -11.6, 0.2, "4 Te at 2.79 Å", 0.01, "between the dislocations"], [-4.2, -2.3, -8.4, "4 Te + 1 Cd at 2.73–3.22 Å", -0.13]]}, "structures_in_r²SCAN": {"about": "Of the main states. Atoms are given in Å from the guest, with z along the line, and at the core y normal to {111}. The crystal's nearest neighbours are 2.84 Å apart. A Löwdin charge depends on its basis, and suits only a comparison of the two places.", "clean_core": {"period_ang": 9.27, "in_9.27_ang_of_line": {"rings_of_3_4_5_or_7_atoms": {"4": 1, "5": 2, "7": 1}, "atoms_without_their_four_usual_neighbours": {"Cd bonded to 3 Te": 1, "Te bonded to 1 Cd and 2 Te": 1, "Te bonded to 2 Cd and 1 Te": 1, "Te bonded to 3 Cd": 3, "Te bonded to 3 Cd and 1 Te": 1}}, "shortest_and_longest_bonds_ang": {"Cd–Te": [2.69, 3.06], "Te–Te": [2.75, 2.81]}, "least_and_greatest_bond_angle_deg": [78, 152]}, "at_the_core": {"ang_from_the_core's_middle": 5.1, "side": "away from the extra half-plane (stretched)", "clean_site's_Voronoi_volume_percent_over_the_crystal's": 8.6, "clean_site's_neighbours": {"Te": 4}, "electron's_potential_energy_at_the_clean_site_over_the_far_atoms'_eV": -0.27, "nearest_atoms": "4 Te at 2.81–2.93 Å", "ang_off_its_site": 0.04, "host_atoms_that_moved_over_0.3_bonds": 0, "Lowdin_charge_e": 0.53, "moment_added_to_the_cell_muB": 0.0, "charge_correction_eV": 0.06, "atoms": ["Ag 0.00 0.00 0.00", "Te 1.06 -1.22 2.30", "Te 1.02 -1.18 -2.36", "Te -2.87 0.16 0.15", "Te -0.18 2.92 -0.05", "Cd 3.75 -0.32 2.29", "Cd 3.73 -0.32 -2.38", "Cd 2.57 3.63 -0.07", "Cd -0.28 0.00 4.52", "Cd -0.28 0.00 -4.65", "Te -3.94 -2.38 0.71", "Cd 1.18 -4.06 -2.36", "Cd -4.11 0.92 -2.42", "Cd 1.11 -4.14 2.29", "Cd -1.24 4.23 2.24", "Cd -4.09 1.24 2.52", "Cd -1.29 4.20 -2.34"]}, "in_the_perfect_crystal": {"nearest_atoms": "4 Te at 2.79 Å", "ang_off_its_site": 0.0, "host_atoms_that_moved_over_0.3_bonds": 0, "Lowdin_charge_e": 0.54, "moment_added_to_the_cell_muB": 0.0, "charge_correction_eV": 0.06, "atoms": ["Ag 0.00 0.00 0.00", "Te 0.00 2.79 0.00", "Te -2.63 -0.93 0.00", "Te 1.32 -0.93 -2.28", "Te 1.32 -0.93 2.28", "Cd -3.99 -0.03 2.27", "Cd -1.31 3.77 2.27", "Cd -3.99 -0.03 -2.27", "Cd 2.62 3.77 0.00", "Cd -1.31 3.77 -2.27", "Cd -2.68 -3.73 0.00", "Cd 0.04 -0.03 -4.59", "Cd 0.04 -0.03 4.60", "Cd 3.96 -0.03 -2.33", "Cd 3.96 -0.03 2.33", "Cd 1.35 -3.73 -2.33", "Cd 1.35 -3.73 2.33"]}}, "run_times": ["r²SCAN relaxation of the host alone in the dipole's cell, with a search for lower electronic states, in our DFT code (624 atoms): 90 s on one H100.", "a search of a defect's sites and shapes, with the learned potential PET-MAD, 2 runs (576 to 624 atoms): 187 to 241 s each on 16 vCPUs (AMD EPYC, AMD EPYC 9755).", "r²SCAN relaxation of the defect in the dipole's cell, with a search for lower electronic states, in our DFT code, 15 runs (624 atoms): 107 to 854 s each on one H100.", "relaxations with a learned potential, and not DFT, 6 runs (576 to 624 atoms): 5 to 8 s each on one shared H100.", "HSE06 single point of the defect in the dipole's cell, with a search for lower electronic states, in our DFT code, 2 runs (624 atoms): 232 to 234 s each on one H100.", "HSE06 single point of the host alone in the dipole's cell, with a search for lower electronic states, in our DFT code (624 atoms): 216 s on one H100.", "r²SCAN relaxation of carriers that the clean core traps, in the dipole's cell, with a search for lower electronic states, in our DFT code, 10 runs (624 atoms): 137 to 560 s each on one H100.", "HSE06 single point of carriers that the clean core traps, in the dipole's cell, with a search for lower electronic states, in our DFT code, 3 runs (624 atoms): 194 to 217 s each on one H100.", "dielectric-dependent r²SCAN hybrid single point of the defect in the dipole's cell, with a search for lower electronic states, in our DFT code (624 atoms): 327 s on one H100.", "dielectric-dependent r²SCAN hybrid single point of the host alone in the dipole's cell, with a search for lower electronic states, in our DFT code (624 atoms): 301 s on one H100.", "r²SCAN relaxation of the host alone in the perfect supercell, with a search for lower electronic states, in our DFT code (576 atoms): 61 s on one H100.", "r²SCAN relaxation of the defect in the perfect supercell, with a search for lower electronic states, in our DFT code, 5 runs (576 atoms): 89 to 184 s each on one H100.", "HSE06 single point of the defect in the perfect supercell, with a search for lower electronic states, in our DFT code, 2 runs (576 atoms): 199 to 267 s each on one H100.", "HSE06 single point of the host alone in the perfect supercell, with a search for lower electronic states, in our DFT code (576 atoms): 135 s on one H200.", "dielectric-dependent r²SCAN hybrid single point of the defect in the perfect supercell, with a search for lower electronic states, in our DFT code (576 atoms): 266 s on one H100.", "dielectric-dependent r²SCAN hybrid single point of the host alone in the perfect supercell, with a search for lower electronic states, in our DFT code (576 atoms): 201 s on one H200."]}